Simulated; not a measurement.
{"formula": "Tl2PbThS4", "space_group": "P2/m", "property": "band gap", "method": {"name": "HSE06, without phonons or spin–orbit coupling, but for the values that name the coupling", "program": "dft", "known_error": "In our tests on 56 compounds of Tl, Pb or Bi, HSE06 without spin–orbit coupling missed the measured gap by 0.5 eV on average, and was usually too wide."}, "notes": ["The change that spin–orbit coupling makes to the gap is from HSE06 made self-consistent with it.", "In our tests on 16 gaps under 4 eV, HSE06 with the coupling was 0.2 eV narrower than measured on average, and it can be 1 eV narrower in an ionic crystal.", "Coordinates of k are in the reciprocal axes of the conventional cell."], "values": {"band_gap_eV": 1.8, "gap_type": "indirect", "valence_top_at": "zone-boundary point k = (0.5, 0, −0.5)", "conduction_bottom_at": "zone-boundary point k = (0.5, 0.5, −0.5)", "least_direct_gap_eV": 2.17, "least_direct_gap_at": "Γ", "band_gap_with_spin_orbit_eV": 1.45, "least_direct_gap_with_spin_orbit_eV": 1.8}, "structure": {"cell": {"a": 7.293, "b": 4.206, "c": 7.727, "beta": 107.97}, "sites": [["Tl", "1a", 0, 0, 0], ["Tl", "1e", 0.5, 0.5, 0], ["Pb", "1f", 0, 0.5, 0.5], ["Th", "1g", 0.5, 0, 0.5], ["S", "2m", 0.2576, 0, 0.7117], ["S", "2n", 0.2795, 0.5, 0.2926]], "relaxed_in": "r²SCAN+rVV10", "starting_structure": "a calculated one from the Alexandria database"}, "ground_state": {"method": "r²SCAN+rVV10", "program": "dft", "energy_above_hull_meV_per_atom": 24, "band_gap_eV": 1.48, "band_gap_with_spin_orbit_eV": 1.14, "magnetic_order": "none"}, "run_times": {"this_property": ["HSE06 single point with band energies (8 atoms, 72 k-points, bands at 4 k-points): 27 s on 16 vCPUs (Intel Xeon).", "HSE06 single point (8 atoms, 16 k-points): 11 s on 16 vCPUs (Intel Xeon).", "HSE06+SOC single point (8 atoms, 16 k-points): 59 s on 16 vCPUs (Intel Xeon).", "Together these used 26 vCPU-minutes."]}}